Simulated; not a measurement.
{"formula": "Ba3Mn2TiO9", "space_group": "P6_3/mmc", "property": "orbital make-up of the electronic states", "method": {"name": "r²SCAN+U (U = 1.7 eV on Mn and 1.4 eV on Ti), with Löwdin's projections of the states", "program": "our DFT code", "known_error": "In our tests on eleven compounds of Cr to Ni, VASP's U, which acts on other orbitals than our DFT code's, gave the d states 1 to 9 points more of the valence edge, in one made the lowest empty state another band's, and moved the d states' centre up by up to 0.4 eV and the anion's p down by up to 0.6 in the five where those were compared, while another choice of orbitals often changes a share by 10 to 60% of itself."}, "notes": ["Our DFT code projects the states on free atoms' orbitals, made orthogonal by Löwdin's method, and our own script averages over energy, so counts and shares are approximate.", "A shell's centre is the mean energy of the middle 80% of its filled states, over all its element's atoms, and its marks are the means around their 10% and 90% points. Its count includes its share of the bonds, so a formally empty shell has one too.", "What a shell has below the lowest energy that is counted, as in the 2s bands of N, O and F, is left out, so its count can be short.", "Energies are from the valence-band top, and states are counted down to −12 eV, or −17 for Ba 5p. A shell may have gaps between its marks, so its centre is a mean and needn't be a level. Weight in a distant band can pull a mark far out, and the centre too.", "The U lowers the filled states of the shell that it acts on and raises the empty ones, so these figures depend on its size.", "The shares of the highest filled and the lowest empty state are means over any states that are degenerate with them. Those within 0.3 eV can differ, since a flatter band nearby can outweigh that state.", "The rest of the states lies in shells that aren't named, such as most elements' outer s, or in no orbital, as between the atoms. Most metals' empty p shells aren't projected on, so their neighbours' counts and shares take in part of that weight.", "The empty d shell of Ba is projected on for the shares, and not for the counts.", "The d shell of Ba is wide enough to take in part of the neighbours' states, so its weight in the filled states can be too high.", "These states are calculated without spin–orbit coupling, which would split Ba 5p.", "The remaining notes are on the crystal's structure and ground state.", "In our tests on oxides, the gap in r²SCAN with a U missed measured ones by 0.5 eV on average, and was about as often too wide as too narrow.", "r²SCAN+U can choose the wrong magnetic order, or give one to a crystal that really has none."], "values": {"filled_shells": {"Ba 5p": {"electrons_per_atom": 5.9, "centre_eV": -10.18, "lower_mark_eV": -10.5, "upper_mark_eV": -8.4}, "Mn 3d": {"electrons_per_atom": 4.8, "centre_eV": -3.74, "lower_mark_eV": -5.2, "upper_mark_eV": -1.0}, "Ti 3d": {"electrons_per_atom": 2.0, "centre_eV": -3.0, "lower_mark_eV": -4.5, "upper_mark_eV": -1.3}, "O 2p": {"electrons_per_atom": 5.1, "centre_eV": -2.13, "lower_mark_eV": -4.5, "upper_mark_eV": -0.4}}, "shares_within_0.3_eV_of_the_valence_band_top_percent": {"O 2p": 94, "Mn 3d": 2, "Ba 5d": 1, "the rest": 2}, "shares_within_0.3_eV_of_the_conduction_band_bottom_percent": {"Mn 3d": 52, "O 2p": 32, "Ti 3d": 7, "Ba 5d": 2, "the rest": 6}, "shares_of_the_highest_filled_state_percent": {"O 2p": 99, "the rest": 1}, "shares_of_the_lowest_empty_state_percent": {"Mn 3d": 50, "O 2p": 29, "Ti 3d": 13, "Ba 5d": 4, "the rest": 4}}, "structure": {"cell": {"a": 5.649, "c": 13.778}, "sites": [["Ba", "2b", 0, 0, 0.25], ["Ba", "4f", "1/3", "2/3", 0.0914], ["Mn", "4f", "1/3", "2/3", 0.657], ["Ti", "2a", 0, 0, 0], ["O", "6h", 0.5214, 0.0428, 0.25], ["O", "12k", 0.1676, 0.3352, 0.5815]], "relaxed_in": "r²SCAN+U (U = 1.7 eV on Mn and 1.4 eV on Ti)", "starting_structure": "a guess, made by putting other elements into another crystal's structure, and relaxing or resizing it with learned potentials"}, "ground_state": {"method": "r²SCAN+U", "program": "our DFT code", "energy_above_hull_meV_per_atom": 4, "magnetic_order": "antiferromagnetic"}, "notes_on_the_results": {"notes": ["The highest energy at which Ba 5p holds most of the states is −9.75 eV, and the next band begins 4.25 eV above that."]}, "run_times": {"this_property": ["Our DFT code, r²SCAN+U single point with density of states, 2 runs (30 atoms, 75 k-points, 576-point k-mesh for the density of states, spin-polarised): 2.1 to 2.3 min each on 16 vCPUs (AMD EPYC).", "Of these, the runs added for the analysis of the shells (methods run: r²SCAN+U) used 33 vCPU-minutes.", "Of these, the runs added for the analysis of the band edges (methods run: r²SCAN+U) used 37 vCPU-minutes.", "A calculation may also rest on runs that weren't added for it."]}}